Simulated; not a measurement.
{"formula": "ZrAuAl", "space_group": "Pnma", "property": "a calculation that gave no result", "of": {"calculation": "magnetocrystalline anisotropy", "settings": {"functional": "r2SCAN", "self-consistent": false}}, "method": {"name": "magnetocrystalline anisotropy, for the crystal as relaxed in r²SCAN", "program": "dft"}, "caution": "The crystal's structure or ground state is in some doubt; see the notes after the results.", "structure": {"cell": {"a": 6.74, "b": 4.311, "c": 7.631}, "sites": [["Zr", "4c", 0.0057, 0.25, 0.2035], ["Au", "4c", 0.2894, 0.25, 0.9098], ["Al", "4c", 0.1905, 0.25, 0.5846]], "relaxed_in": "r²SCAN", "starting_structure": "a calculated one from the Alexandria database"}, "ground_state": {"method": "r²SCAN", "program": "dft", "energy_above_hull_meV_per_atom": 0, "magnetic_order": "ferromagnetic"}, "notes_on_the_results": {"notes": ["The anisotropy is not settled, since the spins' response to spin–orbit coupling could not be solved.", "The remaining notes are on the crystal's structure and ground state.", "DFT often gives a metal weak moments that the real one lacks, so this one's may not be real."]}, "run_times": {"this_calculation": ["r²SCAN single point with force-theorem magnetic anisotropy, stopped by an error (12 atoms, 250 k-points, spin-polarised): 45 s on 16 vCPUs (AMD EPYC)."]}}